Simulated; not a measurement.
{"property": "formation energy and charge levels of a defect in a 2D semiconductor or insulator", "host": "monolayer SnSe₂ (1T)", "formula": "SnSe2", "defect": "Sn on a site of Se", "symbol": "Sn_Se", "series": ["Atoms on a site of Se, in monolayer SnSe₂, with what is put in changing", "Monolayers with Sn on the site of an anion, with the host changing"], "method": "Plane-wave PAW DFT in our DFT code, on a free-standing monolayer that repeats only in its plane, with no symmetry and no vibrations. r²SCAN+rVV10 made 81 rough relaxations in a cell of 36 sites at one k-point, from different sites, remade bonds, random moves and net spins, and from the lowest neutral shapes among 120 relaxations in the learned potential PET-MAD and in another. r²SCAN+rVV10 relaxed the lowest few at each charge in the main cell of 108 sites at Γ, and HSE06, which has no dispersion here, relaxed the lowest few of those, and each charge's shape at the next. r²SCAN+rVV10 also tried HSE06's lowest. rev-vdW-DF2 relaxed only r²SCAN+rVV10's lowest, or failing that HSE06's. Each of these three functionals has its own lattice, which is held. Forces were brought under 0.025 eV/Å. The charges from −2 to +2 were tried. The screened hybrid is a single point on HSE06's structure. It is r²SCAN with a share of exact exchange that follows the sheet's calculated screening, from 10% at short range to 100% at long range. Spin–orbit coupling is only in the values that name it, which are single points with any moment along the normal. Each listed charge's lowest state in the main cell was tested by our DFT code's search for lower electronic states. A charged cell is corrected to a lone defect by our own form of the dielectric-slab correction (after Komsa and others, Phys. Rev. X 4, 031044), with r²SCAN+rVV10's static polarisabilities and the far atoms' potentials.", "lab_check_and_known_error": "This kind missed its lab check for levels, sites and ionisation energies, and passed it for the type of doping. The levels were measured by tunnelling in Mo and W dichalcogenides on substrates, while these sheets are free, and are themselves uncertain by 0.1 to 0.35 eV. With spin–orbit shifts added, HSE06's one-electron levels missed 21 measured depths by 0.30 eV on average (14% of the gap, against a mark of 10%), mostly by being shallower, and ordered 87% of clearly different pairs rightly. Its charge transition levels missed 12 by 0.29 eV (15%), the screened hybrid's by 0.27 (14%), and both ordered only 55% rightly. HSE06 had the measured type of doping in 24 of 26 cases, and the site, shape or spin in 10 of 14, some of them measured on thicker crystals, and two hosts' ionisation energies missed by 3% on average. Before doubtful measurements were set aside those were 25 of 29, 10 of 15 and, for three hosts, 6%. No formation energy was checked against a measurement. In r²SCAN+rVV10, and mostly in Mo and W dichalcogenides, a cell about twice as large moved formation energies and levels by 0.02 eV on average (under 1% of the mean energy or gap), though a shallow carrier's can move by 0.2. In that functional VASP repeated 49 formation energies to 0.02 eV on average (0.7% of their mean size), and 99 levels to under 0.01 eV (0.3% of the gap). In 59 cases from across this kind, a search with three times the starts found an HSE06 state that was over 0.1 eV lower (4% of a typical gap) at 10 of 195 charges, by up to 0.85 eV, though at none in a Mo or W dichalcogenide.", "definitions": "A defect counts as named while its guests stay near their sites and no other atom leaves its own by most of a bond. Other defects of the same atoms, such as swaps, weren't searched in full. Charge transition levels are thermodynamic, between the lowest shapes and spins found at each charge, and include the weakly screened energy of charging a sheet in vacuum. Of the band gaps, only the screened hybrid's and G₀W₀'s have that energy too, so a level just beyond another method's edge (a negative depth) can be inside a free sheet's gap. The screened hybrid's depths can be a few tenths of an eV too large, as its gap is mostly wider than G₀W₀'s and lacks spin–orbit coupling. A substrate or a dielectric would narrow the gap, and make donors and acceptors shallower. A carrier spreads over the cell if its mean weight on the outer half of the atoms is over 60% of that on all. A charge that is only such a carrier isn't counted, and a method that doesn't hold a charge has no value for its levels. A defect that is positive at mid-gap acts as a donor, and one that is negative as an acceptor, while a neutral one may still be a deep trap. There two charges are given where a level lies within 0.1 eV, and a neutral defect's spread carrier counts as given up. The screening length is 2π times the in-plane polarisability. One-electron levels are Kohn–Sham eigenvalues above that method's valence band, aligned by the far atoms with no charge correction. They're among the ten bands on either side of the last filled one, less those that spread over the cell. Without spin or spin–orbit coupling each holds two electrons. HSE06's solid reservoirs have r²SCAN+rVV10's cells, which are scaled to its own minimum unless they hold layers, chains or molecules. In a limit that is rich in one of the host's elements, the monolayer sets the other's, and no further compound is considered. A method in which the monolayer is unstable against its elements has no such limits. Heights count from the bent sheet, and nearest atoms are in Å from the defect's middle, with z along the normal. Moments are Hirshfeld's. A small v is a vacancy.", "notes": [], "host_values": {"lattice_constants_Å": {"HSE06": [3.823], "r²SCAN+rVV10": [3.815], "rev-vdW-DF2": [3.848]}, "bonds_in_HSE06_Å": {"Sn–Se": [2.7]}, "band_gap_eV": {"HSE06": 1.52, "screened hybrid": 2.36, "r²SCAN+rVV10": 1.1, "rev-vdW-DF2": 0.71, "r²SCAN+rVV10 with spin–orbit coupling": 1.08, "G₀W₀ from r²SCAN, on HSE06's structure": 2.19}, "valence_band_from_the_vacuum_eV": {"HSE06": -6.58, "screened hybrid": -7.05, "r²SCAN+rVV10": -6.34, "rev-vdW-DF2": -6.17, "r²SCAN+rVV10 with spin–orbit coupling": -6.29}, "static_screening_length_in_r²SCAN+rVV10_Å": 57.8, "carriers_trapped_by_the_perfect_sheet": {"about": "In the same cells and methods, the sheet with no defect was searched for a pair of holes or of electrons that traps itself, from joined atoms and broken bonds, and in HSE06 for a single carrier, from a few distortions. A positive depth means that they are lower trapped than in the band, and a negative one that the state is metastable. No barrier to trapping was calculated, and none of this was checked against a measurement.", "states": [{"carriers": "two holes", "structure_in_HSE06": "Of the host's atoms, these have drawn together: Se–Se from 3.82 to 2.39 Å. Of the host's atoms, these have drawn apart: Se–Sn from 2.70 to 3.85 Å (×2). The sheet bends by 0.2 Å across the cell.", "transition": "(+2/0)", "above_the_valence_band_eV": {"HSE06": -0.08, "screened hybrid": 0.24, "r²SCAN+rVV10": -0.44}}]}, "formation_energy_eV_per_formula_unit": {"HSE06": -1.22, "r²SCAN+rVV10": -1.11, "rev-vdW-DF2": -0.81}}, "formation_energy_when_neutral_eV": {"caution": "Some of these results are doubtful; see the notes after them.", "from α-Sn and solid Se (P3_121)": {"HSE06": 1.21, "r²SCAN+rVV10": 1.36, "rev-vdW-DF2": 0.55}, "Sn-rich": {"HSE06": 0.6, "r²SCAN+rVV10": 0.8, "rev-vdW-DF2": 0.15}, "Se-rich": {"HSE06": 2.42, "r²SCAN+rVV10": 2.48, "rev-vdW-DF2": 1.36}, "notes_on_the_results": {"caution": ["The defect overlaps its images, so this value depends on the cell's size. In r²SCAN+rVV10 it moves by +0.14 eV from Γ to the zone's boundary."]}}, "charge_with_the_Fermi_level_at_mid_gap": {"HSE06": "+1 or 0", "screened hybrid": "+1 or 0", "r²SCAN+rVV10": "+1 or 0", "rev-vdW-DF2": "+1 or 0"}, "charges_stable_within_the_gap": {"HSE06": [2, 1, 0], "screened hybrid": [2, 1, 0, -1]}, "charge_transition_levels": [{"transition": "(+2/+1)", "caution": "Some of these results are doubtful; see the notes after them.", "from_the_vacuum_eV": {"HSE06": -6.29, "screened hybrid": -6.42, "r²SCAN+rVV10": -6.43, "rev-vdW-DF2": -6.56, "r²SCAN+rVV10 with spin–orbit coupling": -6.42}, "above_the_valence_band_eV": {"HSE06": 0.29, "screened hybrid": 0.63, "r²SCAN+rVV10": -0.1, "rev-vdW-DF2": -0.39, "r²SCAN+rVV10 with spin–orbit coupling": -0.13}, "below_the_conduction_band_eV": {"HSE06": 1.23, "screened hybrid": 1.74, "r²SCAN+rVV10": 1.2, "rev-vdW-DF2": 1.1, "r²SCAN+rVV10 with spin–orbit coupling": 1.21}, "notes_on_the_results": {"caution": ["In rev-vdW-DF2 a carrier spreads over the cell, unlike in HSE06. At the charge +2 the same atoms were 0.2 eV lower as another defect, in HSE06, which isn't counted."]}}, {"transition": "(+1/0)", "caution": "Some of these results are doubtful; see the notes after them.", "from_the_vacuum_eV": {"HSE06": -5.78, "screened hybrid": -5.8, "r²SCAN+rVV10": -5.77, "rev-vdW-DF2": -5.87, "r²SCAN+rVV10 with spin–orbit coupling": -5.76}, "above_the_valence_band_eV": {"HSE06": 0.8, "screened hybrid": 1.25, "r²SCAN+rVV10": 0.57, "rev-vdW-DF2": 0.31, "r²SCAN+rVV10 with spin–orbit coupling": 0.54}, "below_the_conduction_band_eV": {"HSE06": 0.73, "screened hybrid": 1.12, "r²SCAN+rVV10": 0.53, "rev-vdW-DF2": 0.41, "r²SCAN+rVV10 with spin–orbit coupling": 0.54}, "notes_on_the_results": {"caution": ["In rev-vdW-DF2 a carrier spreads over the cell, unlike in HSE06."]}}, {"transition": "(0/-1)", "from_the_vacuum_eV": {"HSE06": -4.8, "screened hybrid": -4.88}, "above_the_valence_band_eV": {"HSE06": 1.78, "screened hybrid": 2.17}, "below_the_conduction_band_eV": {"HSE06": -0.26, "screened hybrid": 0.19}}, {"transition": "(-1/-2)", "from_the_vacuum_eV": {"HSE06": -4.49, "screened hybrid": -4.5}, "above_the_valence_band_eV": {"HSE06": 2.09, "screened hybrid": 2.55}, "below_the_conduction_band_eV": {"HSE06": -0.57, "screened hybrid": -0.18}}], "agreement_of_the_methods": "HSE06, r²SCAN+rVV10 and rev-vdW-DF2 agree on the sign of the formation energy from the elements, and span 0.81 eV, or 60% of the largest. HSE06, screened hybrid, r²SCAN+rVV10 and rev-vdW-DF2 agree on its charge at mid-gap, though a level lies close to there. From the vacuum, the 4 functionals' (+2/+1) levels span 0.27 eV, or 18% of HSE06's gap. From the vacuum, the 4 functionals' (+1/0) levels span 0.10 eV, or 7% of HSE06's gap. From the vacuum, the 2 functionals' (0/-1) levels span 0.08 eV, or 5% of HSE06's gap. From the vacuum, the 2 functionals' (-1/-2) levels span 0.01 eV, or 1% of HSE06's gap.", "states": [{"charge": 2, "method": "HSE06", "net_spin_μB": 0, "structure": "One Sn lies 1.09 Å beyond the sheet's outer plane of atoms, with 2 Se at 2.68 and 2.80 Å and 1 Sn at 2.94 Å. A site of Se is empty, and around it Sn–Sn is 3.92, 3.94 and 4.30 Å, against 3.82 Å in the perfect sheet. Of the host's atoms, these have drawn apart: Se–Sn from 2.70 to 3.39 Å and Se–Sn from 2.70 to 3.62 Å. The sheet bends by 0.2 Å across the cell.", "Bader_charges_e": ["Sn +0.82"], "one_electron_levels_in_the_gap_eV": {"HSE06": ["0.14: filled, 71% on Se, 29% on Sn"], "r²SCAN+rVV10 with spin–orbit coupling": ["0.09 (×2): filled"]}, "charge_correction_eV": 2.29, "nearest_atoms": ["Sn 0.33 0.75 2.67", "Sn 1.52 0.22 0.03", "Se 1.60 3.00 1.97", "Se -1.90 2.12 1.68", "Sn -2.38 0.51 -0.40", "Sn -0.28 -3.24 -0.35", "Se -2.16 -3.98 1.37", "Se -4.06 -0.71 1.33", "Se 1.48 -4.03 1.49", "Se 3.60 -0.86 1.73", "Se -2.12 -1.79 -1.67", "Se 1.62 -1.88 -1.57", "Sn -0.27 3.68 0.14", "Se -0.30 1.58 -1.60"]}, {"charge": 1, "method": "HSE06", "net_spin_μB": 1, "structure": "One Sn lies 0.75 Å beyond the sheet's outer plane of atoms, with 2 Se at 2.72 Å and 1 Sn at 2.86 Å. A site of Se is empty, and around it Sn–Sn is 3.76, 3.96 and 4.20 Å, against 3.82 Å in the perfect sheet. Of the host's atoms, these have drawn apart: Se–Sn from 2.70 to 3.49 Å and Se–Sn from 2.70 to 3.51 Å. The sheet bends by 0.2 Å across the cell.", "largest_moments_μB": ["Sn 0.25", "Se 0.16", "Se 0.13", "Se 0.13", "Se 0.12"], "Bader_charges_e": ["Sn +0.73"], "one_electron_levels_in_the_gap_eV": {"HSE06": ["0.80: up, filled, 67% on Se, 33% on Sn"], "r²SCAN+rVV10 with spin–orbit coupling": ["0.70: filled"]}, "charge_correction_eV": 0.59, "nearest_atoms": ["Sn 0.77 0.45 2.20", "Se 3.26 -0.56 1.78", "Se 1.13 3.11 1.73", "Sn 1.01 0.53 -0.65", "Sn -0.73 -2.76 -0.14", "Sn -2.94 0.79 -0.55", "Se -2.64 2.65 1.32", "Se -4.51 -0.37 1.31", "Se -2.72 -3.73 1.49", "Se 1.17 -3.77 1.58", "Se -2.67 -1.50 -1.74", "Se -0.86 1.88 -1.88", "Se 1.32 -1.74 -1.82"], "next_states_found": [{"higher_by_eV": {"HSE06": 0.33}, "net_spin_μB": 1, "structure": "One Sn lies 1.03 Å beyond the sheet's outer plane of atoms, with 2 Se at 2.66 and 2.82 Å and 1 Sn at 2.93 Å. A site of Se is empty, and around it Sn–Sn is 3.90, 3.93 and 4.29 Å, against 3.82 Å in the perfect sheet. Of the host's atoms, these have drawn apart: Se–Sn from 2.70 to 3.40 Å and Se–Sn from 2.70 to 3.47 Å. The sheet bends by 0.2 Å across the cell."}]}, {"charge": 0, "method": "HSE06", "net_spin_μB": 0, "structure": "One Sn lies 0.66 Å beyond the sheet's outer plane of atoms, with 2 Se at 2.73 Å and 1 Sn at 2.85 Å. A site of Se is empty, and around it Sn–Sn is 3.68, 4.00 and 4.09 Å, against 3.82 Å in the perfect sheet. Of the host's atoms, these have drawn apart: Se–Sn from 2.70 to 3.52 Å and Se–Sn from 2.70 to 3.57 Å. The sheet bends by 0.3 Å across the cell.", "Bader_charges_e": ["Sn +0.69"], "one_electron_levels_in_the_gap_eV": {"HSE06": ["0.03: filled, 76% on Se, 24% on Sn", "0.07: filled, 77% on Se, 22% on Sn", "0.63: filled, 70% on Se, 30% on Sn"], "r²SCAN+rVV10 with spin–orbit coupling": ["0.59 (×2): filled"]}, "nearest_atoms": ["Sn 0.77 0.45 2.11", "Sn -0.72 -2.57 0.29", "Se 3.27 -0.56 1.78", "Se 1.12 3.12 1.68", "Sn 1.04 0.49 -0.73", "Sn -2.95 0.75 -0.59", "Se -2.63 2.63 1.26", "Se -4.54 -0.34 1.33", "Se -2.87 -3.78 1.67", "Se -2.74 -1.54 -1.73", "Se 1.35 -3.86 1.75", "Se -0.85 1.86 -1.93"], "next_states_found": [{"higher_by_eV": {"HSE06": 0.38}, "net_spin_μB": 2, "structure": "One Sn lies 0.73 Å beyond the sheet's outer plane of atoms, with 2 Se at 2.71 Å and 1 Sn at 2.86 Å. A site of Se is empty, and around it Sn–Sn is 3.76, 3.95 and 4.17 Å, against 3.82 Å in the perfect sheet. Of the host's atoms, these have drawn apart: Se–Sn from 2.70 to 3.50 Å (×2). The sheet bends by 0.2 Å across the cell."}]}, {"charge": -1, "method": "HSE06", "net_spin_μB": 1, "structure": "One Sn lies 0.58 Å beyond the sheet's outer plane of atoms, with 2 Se at 2.73 Å and 1 Sn at 2.85 Å. A site of Se is empty, and around it Sn–Sn is 3.70, 3.80 and 3.86 Å, against 3.82 Å in the perfect sheet. Of the host's atoms, these have drawn apart: Se–Sn from 2.70 to 3.55 Å and Se–Sn from 2.70 to 3.58 Å. The sheet bends by 0.2 Å across the cell.", "largest_moments_μB": ["Sn 0.22", "Se 0.17", "Se 0.14", "Se 0.11", "Se 0.08"], "Bader_charges_e": ["Sn +0.67"], "one_electron_levels_in_the_gap_eV": {"HSE06": ["0.08 (×2): up, filled, 76% on Se, 24% on Sn", "0.69: up, filled, 70% on Se, 30% on Sn", "1.04: up, filled, 67% on Se, 33% on Sn", "0.07: down, filled, 87% on Se, 13% on Sn", "0.11: down, filled, 65% on Se, 35% on Sn", "0.72: down, filled, 70% on Se, 30% on Sn"]}, "charge_correction_eV": 0.51, "nearest_atoms": ["Sn 0.00 -0.87 2.00", "Sn 1.81 1.93 0.10", "Se 2.11 -2.55 1.73", "Se -2.13 -2.54 1.67", "Sn 0.05 -1.19 -0.83", "Sn -1.96 2.08 -0.40", "Se -3.78 0.86 1.39", "Se -1.93 4.17 1.44", "Se 1.86 4.32 1.62", "Se 3.98 0.74 1.66", "Se 0.00 3.26 -1.80"]}, {"charge": -2, "method": "HSE06", "net_spin_μB": 0, "structure": "One Sn lies 0.51 Å beyond the sheet's outer plane of atoms, with 2 Se at 2.73 Å and 1 Sn at 2.84 Å. A site of Se is empty, and around it Sn–Sn is 3.54 and 3.74 (×2) Å, against 3.82 Å in the perfect sheet. Of the host's atoms, these have drawn apart: Se–Sn from 2.70 to 3.59 Å (×2). The sheet bends by 0.2 Å across the cell.", "Bader_charges_e": ["Sn +0.65"], "one_electron_levels_in_the_gap_eV": {"HSE06": ["0.12 (×2): filled, 90% on Se, 10% on Sn", "0.15: filled, 62% on Se, 38% on Sn", "0.77: filled, 70% on Se, 30% on Sn", "0.89: filled, 69% on Se, 31% on Sn"], "r²SCAN+rVV10 with spin–orbit coupling": ["0.01 (×2): filled", "0.04 (×2): filled", "0.70 (×2): filled", "0.80 (×2): filled"]}, "charge_correction_eV": 2.14, "nearest_atoms": ["Sn 0.00 -0.85 1.91", "Sn -1.77 1.97 -0.10", "Sn 1.77 1.97 -0.10", "Se 2.11 -2.56 1.68", "Se -2.11 -2.56 1.67", "Sn 0.00 -1.22 -0.91", "Se -1.88 4.29 1.57", "Se 1.88 4.29 1.57", "Se -3.95 0.72 1.57", "Se 3.95 0.71 1.57"]}], "lowest_neutral_shapes_of_the_search": [{"method": "r²SCAN+rVV10, roughly, in the small cell", "above_the_lowest_eV": 0.0, "net_spin_μB": 0, "structure": "One Sn lies 0.57 Å beyond the sheet's outer plane of atoms, in a hollow, with 2 Se at 2.74 Å and 1 Sn at 2.84 Å. A site of Se is empty, and around it Sn–Sn is 3.68, 3.92 and 4.00 Å, against 3.82 Å in the perfect sheet. Of the host's atoms, these have drawn apart: Se–Sn from 2.71 to 3.52 Å and Se–Sn from 2.71 to 3.58 Å. The sheet bends by 0.2 Å across the cell."}, {"method": "r²SCAN+rVV10, roughly, in the small cell", "above_the_lowest_eV": 0.61, "net_spin_μB": 0, "structure": "One Sn lies 0.74 Å beyond the sheet's outer plane of atoms, in a hollow, with 2 Se at 2.79 and 2.88 Å and 2 Sn at 2.95 and 3.13 Å. A site of Se is empty, and around it Sn–Sn is 3.58, 3.81 and 3.98 Å, against 3.82 Å in the perfect sheet. Of the host's atoms, these have drawn apart: Se–Sn from 2.71 to 3.33 Å. The sheet bends by 0.1 Å across the cell."}, {"method": "r²SCAN+rVV10, roughly, in the small cell", "above_the_lowest_eV": 0.83, "net_spin_μB": 0, "structure": "One Sn lies 1.06 Å along the normal and 0.51 Å sideways from a site of Sn, with 4 Se at 2.50 (×2), 2.53 and 2.60 Å. From it, that site's other neighbours are 1 Se at 3.89 Å. One Sn lies 1.37 Å sideways from a site of Se, with 3 Se at 2.77, 2.86 and 2.97 Å and 1 Sn at 2.86 Å. From it, that site's other neighbours are 1 Sn at 3.72 Å. Those two sites are 2.70 Å apart. Of the host's atoms, these have drawn apart: Se–Sn from 2.71 to 3.51 Å. The sheet bends by 0.2 Å across the cell."}], "run_times": ["r²SCAN+rVV10 single point in our DFT code (36 atoms): 18 s on 4 vCPUs (AMD EPYC).", "r²SCAN+rVV10 rough relaxations of the search, up to eight in turn, in our DFT code, 16 runs (36 atoms): 81 to 760 s each on 4 vCPUs (AMD EPYC).", "relaxations with a learned potential, and not DFT (36 atoms): 8 s on one shared H100.", "relaxations with the learned potential PET-MAD, and not DFT (36 atoms): 81 s on 16 vCPUs (Intel Xeon).", "r²SCAN+rVV10 single point in our DFT code, 6 runs (108 atoms): 45 to 110 s each on 16 vCPUs (AMD EPYC).", "r²SCAN+rVV10 relaxation in our DFT code, 9 runs (108 atoms): 131 to 482 s each on 16 vCPUs (AMD EPYC, AMD EPYC 9755, Intel Xeon).", "HSE06 single point in our DFT code (108 atoms): 14 s on one H200.", "HSE06 relaxation in our DFT code, 9 runs (108 atoms): 15 to 27 s each on one H200.", "HSE06 relaxation in our DFT code, 4 runs (108 atoms): 196 to 1,195 s each on 16 vCPUs (AMD EPYC, Intel Xeon).", "HSE06 relaxation in our DFT code, 2 runs (108 atoms): 15 to 23 s each on one H100.", "HSE06 search for a lower electronic state in our DFT code (108 atoms): 40 s on one H100.", "r²SCAN+rVV10 search for a lower electronic state in our DFT code, 4 runs (108 atoms): 155 to 298 s each on 16 vCPUs (AMD EPYC).", "screened hybrid single point in our DFT code (108 atoms): 36 s on one H200.", "screened hybrid single point with a search for a lower electronic state in our DFT code, 3 runs (108 atoms): 44 to 104 s each on one H200.", "rev-vdW-DF2 single point in our DFT code (108 atoms): 47 s on 16 vCPUs (AMD EPYC).", "rev-vdW-DF2 relaxation with a search for a lower electronic state in our DFT code, 5 runs (108 atoms): 162 to 1,080 s each on 16 vCPUs (AMD EPYC, Intel Xeon).", "r²SCAN+rVV10 spin–orbit single point in our DFT code (108 atoms): 14 s on one H200.", "r²SCAN+rVV10 spin–orbit single point with a search for a lower electronic state in our DFT code, 3 runs (108 atoms): 13 to 37 s each on one H200.", "HSE06 search for a lower electronic state in our DFT code, 2 runs (108 atoms): 37 to 45 s each on one H200.", "HSE06 search for a lower electronic state in our DFT code (108 atoms): 3,721 s on 16 vCPUs (Intel Xeon).", "screened hybrid single point with a search for a lower electronic state in our DFT code, 2 runs (108 atoms): 1,237 to 2,600 s each on 32 vCPUs (AMD EPYC).", "HSE06 search for a lower electronic state in our DFT code, in which at least one calculation stopped for want of memory (108 atoms): 3,693 s on 16 vCPUs (Intel Xeon).", "HSE06 search for a lower electronic state in our DFT code (108 atoms): 589 s on 60 vCPUs (AMD EPYC).", "r²SCAN+rVV10 spin–orbit single point with a search for a lower electronic state in our DFT code (108 atoms): 161 s on 32 vCPUs (AMD EPYC)."]}